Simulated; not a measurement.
{"subject": "Segregation of W in place of Cu to the Σ5 (310)[001] symmetric tilt boundary of CuAl2 (θ phase)", "series": ["Guests in place of Cu at the Σ5 (310)[001] symmetric tilt boundary of CuAl2 (θ phase), in which the guest changes", "W in place of Cu at the grain boundaries of CuAl2 (θ phase), in which the boundary changes"], "method": "Plane-wave PAW r²SCAN, at a cutoff of 450 eV, with no spin–orbit coupling, zero-point energy or entropy. The periodic cell has 168 sites and one guest for every 0.91 nm² of the boundary, 9.6 Å from its images. Its size is fixed, and its second boundary, whose atoms are held, is 13.4 Å away. The learned potential PET-MAD proposed forms at the boundary from 24 starts. r²SCAN relaxed 3 of those forms, mostly the likeliest to be lowest. The perfect crystal, in a cell of 96 sites, was searched likewise. Throughout, the perfect crystal included, the guest replaces one Cu atom. It may prefer another sort of site, which isn't compared here. A guest beside a vacancy wasn't tried, and a large one may lie lower there. Relaxations ran to 0.015 eV/Å, looser than the program's default, on 4 k-points with a Gaussian smearing of 0.25 eV. Each energy is a single point on 23 k-points, at a smearing of 0.15 eV, with a search for lower electronic states, extrapolated to no smearing. In those the program solves a few k-points and interpolates to the rest, which isn't its default, and the search's trials take a coarser mesh. The other cells' meshes are about as dense. The other methods are such single points on r²SCAN's lowest structures, scaled to their own volume of CuAl2: PBEsol (360 eV, lengths × 1.0011) and RPBE (360 eV, lengths × 1.0199). Neighbours are an element's atoms up to 1.25 times as far as its nearest. A Bader charge is left out where the program warned that the basins are ill-defined. A segregation energy is a form's energy less that of the guest's lowest form in the perfect crystal, so a negative one means that the boundary binds it. Whether the guest would dissolve or precipitate isn't tested.", "known_errors": "In our tests on 6 cases in conducting compounds, twice the area moved the lowest segregation energy by 0.03 eV on average (3% of the mean size, and at most 0.05 eV), and the change in the work of separation by 0.02 eV on average (2% of the mean size, and at most 0.03 eV). Harder searches on other potentials found a form over 0.05 eV lower, in the bulk or at the boundary, in 1 of 20 random cases, and on the faces in 1 of 20. The wider cells were of NiAl, RuAl and TiN, the searches were in those, ZrN and TaN, and neither had a silicide or an antisite.", "lab_check": "Too few measurements could be compared to pass or fail our segregation energies in conducting compounds. Against the only one, a loosely measured free energy in NiAl, r²SCAN bound the guest too strongly, by 438% of the measured size.", "clean_boundary": {"method": "r²SCAN", "crystal": "θ phase", "sigma": 5, "disorientation_deg": 36.87, "energy_J_m2": 0.273, "excess_volume_A": 0.07, "work_of_separation_J_m2": 2.49, "roomiest_hole_radius_A": 1.96, "roomiest_hole_radius_in_the_bulk_A": 1.85, "repeat_in_coincidence_cells": 1, "found_by": "A search of 829 trials on interatomic potentials, ranked by the learned PET-MAD, varied the grains' slide, the boundary's number of atoms and its repeat, at the crystal's composition. r²SCAN relaxed the lowest candidates, and this is the lowest of those that ended soundly, or the simplest that ties with it."}, "doubts": ["Some of these results are doubtful; see the notes after them."], "in_the_perfect_crystal": [{"form": "in place of Cu", "r²SCAN": {"site_without_the_guest": {"neighbours": "2 Cu at a mean 2.40 Å and 8 Al at a mean 2.56 Å", "Voronoi_volume_A3": 12.1}, "guest_to_neighbours_A": {"Cu": [2.46, 2.47], "Al": [2.61, 2.61, 2.61, 2.61, 2.61, 2.61, 2.62, 2.62]}, "guest_Voronoi_volume_A3": 13.0, "largest_move_of_the_host_A": 0.07, "guest_Bader_charge_e": -3.6}}], "at_the_boundary": [{"form": "off its site, 1.3 Å from the plane, with one Cu site left empty 2.9 Å away", "such_places_per_nm2": 8.78, "r²SCAN": {"site_without_the_guest": {"neighbours": "2 Cu at a mean 2.40 Å and 8 Al at a mean 2.57 Å", "Voronoi_volume_A3": 12.3}, "guest_off_that_site_A": 2.87, "guest_to_neighbours_A": {"Al": [2.51, 2.52, 2.64, 2.67, 2.69, 2.71, 2.76, 2.77, 2.93], "Cu": [2.75, 3.08, 3.08]}, "guest_Voronoi_volume_A3": 14.5, "largest_move_of_the_host_A": 1.18, "segregation_energy_eV": -0.3}}, {"form": "in place of Cu, on the plane", "such_places_per_nm2": 4.39, "r²SCAN": {"site_without_the_guest": {"neighbours": "2 Cu at a mean 2.40 Å and 8 Al at a mean 2.57 Å", "Voronoi_volume_A3": 12.3}, "guest_to_neighbours_A": {"Cu": [2.47, 2.49], "Al": [2.64, 2.64, 2.65, 2.66, 2.66, 2.69, 2.7, 2.7, 2.89]}, "guest_Voronoi_volume_A3": 13.5, "largest_move_of_the_host_A": 1.27, "segregation_energy_eV": -0.11}}], "lowest_form": {"segregation_energy_eV": {"r²SCAN": -0.3, "PBEsol": -0.05, "RPBE": -0.19}, "agreement": "In r²SCAN and RPBE the boundary binds the guest. In PBEsol the value is within 0.05 eV of zero. They span 0.25 eV, or 83% of the largest."}, "cohesion": {"method": "The cell is parted at a cut whose work is within 3% of the least that was found for the clean boundary, by 13 Å of vacuum, with a dipole correction, and relaxed. The change in the work of separation is the guest's energy on the faces less that in its lowest form at the boundary (Rice and Wang's measure), so a positive one strengthens it and a negative one embrittles it. This is ideal brittle parting, with no plasticity, and it matters only as far as the guest gathers there. r²SCAN relaxed 5 of the potential's forms on the faces.", "lab_check": "Too few measurements could be compared to pass or fail our changes to cohesion in conducting compounds. r²SCAN had the right sign for 0 of 2 guests that mechanical tests find to strengthen NiAl's boundaries, or for 2 of 2 with the guest left where the cut finds it. No other compound was checked.", "doubts": ["Some of these results are doubtful; see the notes after them."], "with_the_guest_in_its_lowest_form_on_or_just_under_either_face": {"form": "in place of Cu, 1.6 Å beneath the outermost plane of a face that ends in Al and Cu", "r²SCAN": {"site_without_the_guest": {"neighbours": "2 Cu at a mean 2.40 Å and 8 Al at a mean 2.55 Å", "Voronoi_volume_A3": 12.1}, "guest_off_that_site_A": 0.7, "guest_to_neighbours_A": {"Al": [2.55, 2.6, 2.64, 2.67, 2.69, 2.73, 2.97, 2.97], "Cu": [2.57, 2.64]}, "guest_Voronoi_volume_A3": 15.7, "largest_move_of_the_host_A": 2.31, "guest_Bader_charge_e": -2.54, "change_in_work_function_eV": -0.12, "segregation_energy_eV": -0.14}, "change_in_work_of_separation_eV_per_guest": {"r²SCAN": 0.15, "PBEsol": 0.08, "RPBE": 0.3}, "at_this_coverage": {"r²SCAN": {"J_m2": 0.03, "percent_of_the_clean_work": 1.1}}, "agreement": "The methods agree on the sign. In r²SCAN, PBEsol and RPBE it raises the work of separation of the boundary. They span 0.22 eV, or 73% of the largest."}, "with_the_guest_left_where_that_cut_finds_it": {"form": "1.0 Å beneath the outermost plane of a face that ends in Al and Cu, though open to the vacuum, with one Cu site left empty on the other face", "r²SCAN": {"site_without_the_guest": {"neighbours": "2 Cu at a mean 2.40 Å and 5 Al at a mean 2.50 Å"}, "guest_to_neighbours_A": {"Al": [2.5, 2.63, 2.68, 2.69, 2.72, 2.74, 2.79], "Cu": [2.71, 2.73, 3.25, 3.28]}, "largest_move_of_the_host_A": 2.66, "guest_Bader_charge_e": -1.93, "change_in_work_function_eV": -0.19, "segregation_energy_eV": -0.04}, "change_in_work_of_separation_eV_per_guest": {"r²SCAN": 0.26, "PBEsol": 0.35, "RPBE": 0.45}, "at_this_coverage": {"r²SCAN": {"J_m2": 0.05, "percent_of_the_clean_work": 1.8}}, "agreement": "The methods agree on the sign. In r²SCAN, PBEsol and RPBE it raises the work of this parting, which isn't the easiest. They span 0.19 eV, or 42% of the largest."}, "notes_on_the_results": {"doubts": ["A form that counts on the faces moves three or more of the host's atoms by over 0.6 Å in this narrow cell, so its energy may depend on the coverage. "]}}, "structure": {"about": "The lowest form at the boundary, relaxed in r²SCAN, in Å, from the guest outwards. The boundary is normal to z.", "cell": [[9.599, 0.0, 0.0], [-2.4, 9.489, 0.0], [0.0, 0.0, 26.702]], "atoms": "W 0.00 0.00 0.00; Al -0.02 -2.45 -0.55; Al 0.08 0.64 2.43; Al 0.08 1.01 -2.44; Al -2.38 0.36 -1.16; Al 1.58 2.06 0.71; Al 2.46 0.31 -1.09; Cu -0.84 2.53 -0.67; Al 2.22 -1.06 1.25; Al -2.23 -1.12 1.20; Al -2.08 1.67 1.22; Cu 1.22 -1.37 -2.48; Cu -1.17 -1.38 -2.50; Al -0.02 -1.96 2.88; Cu 1.22 -3.40 1.32; Cu -1.25 -3.49 1.29; Al 2.59 -3.09 -1.01; Al -2.60 -3.10 -1.04; Al -0.05 3.95 1.49; Cu 1.24 2.59 3.26; Al -2.47 0.27 3.58; Al 2.54 0.33 3.55; Cu -1.20 2.53 3.37; Cu 3.57 2.48 -0.63; Cu -3.60 2.44 -0.61; Cu -3.59 -1.33 -2.53; Al -2.32 2.76 -2.86; Cu 3.64 -1.35 -2.53; Al 0.04 -3.66 -2.88; Al 0.10 4.06 -2.32; Al 2.45 2.74 -2.90; Al -2.34 0.31 -4.09; Al 2.44 0.28 -4.10; Al 0.04 -1.06 -4.76; Cu 3.60 -3.22 1.27; Al 4.79 -1.44 -0.20; Cu -3.62 -3.24 1.24; Al -2.29 4.46 -0.28; Al 0.03 1.02 5.06; Al -4.92 0.99 1.21; Al 2.32 4.60 -0.32; Al 2.46 -2.96 3.53; Al -2.48 -2.97 3.53; Al 0.04 2.18 -4.80; Cu 1.21 -1.28 5.03; Cu -3.62 2.43 3.11; Cu -1.19 -1.31 5.05; Cu 3.62 2.50 3.10; Al -4.78 0.95 -2.30; Al -2.36 -2.87 -4.18; Al 2.44 -2.87 -4.18; Al 4.79 -1.50 2.77; Al -2.44 4.64 3.01; Al -4.86 3.84 1.23; Al 0.02 4.15 4.82; Cu 3.62 -1.30 5.08; Cu -3.60 -1.31 5.09; Cu -1.16 4.39 -4.49; Cu 1.26 4.39 -4.51; Al 0.02 -3.54 5.38; Cu -1.15 0.57 -6.35; Cu 1.25 0.57 -6.34; Al 2.44 2.78 5.45; Al -2.41 2.77 5.50; Al -4.79 4.00 -2.22; Al 4.83 -3.60 -2.83; Al 4.84 -1.07 -4.78; Al -4.79 0.98 4.86; Al 0.04 -3.46 -6.02; Al -4.76 2.12 -4.67; Al -2.38 0.31 6.65; Al 2.43 0.34 6.64; Al -2.37 2.82 -6.09; Al 2.46 2.81 -6.09; Cu -3.57 4.36 -4.45; Al -2.34 -1.66 -6.61; Al 2.45 -1.67 -6.60; Cu 3.64 4.37 -4.47; Cu -3.55 0.58 -6.31; Cu 3.66 0.57 -6.33; Al 4.85 -4.74 2.91; Al 0.03 -1.03 7.32; Al 2.42 -2.82 6.74; Al -2.39 -2.84 6.74; Al 0.04 2.24 7.38; Al -4.78 4.09 4.75; Al 4.81 -3.53 5.36; Al 0.05 -0.94 -8.00; Al 0.05 2.24 -7.87; Al 0.04 4.68 -6.72; Cu 1.23 4.44 7.02; Cu -1.18 4.44 7.04; Al 4.86 -3.46 -6.03; Al 4.82 -1.04 7.33; Al -2.35 0.86 -8.55; Al 2.46 0.87 -8.55; Cu -1.14 -3.18 -8.28; Al -4.77 2.17 7.25; Cu 1.25 -3.17 -8.29; Cu -1.16 0.60 8.89; Cu 1.24 0.60 8.88; Cu -3.58 4.42 7.00; Cu 3.62 4.42 6.99; Al 0.03 -3.43 8.57; Al -2.39 2.85 8.63; Al 4.86 -0.94 -7.99; Al 2.45 2.85 8.63; Al -4.74 2.24 -7.86; Al -4.75 4.68 -6.70; Cu -3.55 -3.17 -8.29; Cu -3.57 0.60 8.88; Al -2.35 -1.64 9.16; Cu 3.66 -3.17 -8.29; Cu 3.64 0.61 8.88; Al 2.45 -1.63 9.16; Al -2.35 4.06 -8.46; Al 2.46 4.06 -8.46; Al -2.34 -1.52 -9.83; Al 2.46 -1.52 -9.83; Al 0.03 4.71 9.25; Al 4.84 -3.43 8.57; Al 0.06 0.31 -10.44; Cu -1.17 2.50 -10.09; Cu 1.29 2.50 -10.09; Al 0.04 -0.93 10.55; Al 0.05 2.26 10.41; Al 0.06 4.70 -9.80; Al 0.06 -2.93 -10.56; Cu -3.51 2.50 -10.09; Cu 3.63 2.50 -10.09; Cu -1.14 -3.17 10.83; Cu 1.25 -3.16 10.84; Al -2.36 0.88 11.10; Al 2.45 0.88 11.10; Al -4.76 4.70 9.24; Al -4.74 0.31 -10.44; Al 4.85 -0.93 10.54; Al -4.75 2.26 10.41; Cu -3.55 -3.16 10.84; Al -4.74 4.70 -9.80; Cu 3.66 -3.16 10.83; Al -2.35 4.06 11.02; Al 4.86 -2.93 -10.56; Al 2.46 4.06 11.01; Cu -1.14 -1.19 -12.08; Cu 1.26 -1.19 -12.08; Al -2.34 1.15 -12.08; Al 2.46 1.15 -12.08; Al 0.06 2.98 -12.08; Cu -3.54 -1.19 -12.08; Cu 3.65 -1.19 -12.08; Al -2.34 -1.51 12.38; Al 2.46 -1.51 12.38; Al -2.34 -3.43 -12.08; Al 2.46 -3.43 -12.08; Cu -1.17 2.50 12.64; Cu 1.29 2.50 12.64; Al -2.34 4.14 -12.08; Al 0.06 0.31 12.98; Al 2.46 4.14 -12.08; Al 0.06 4.70 12.35; Al -4.74 2.98 -12.08; Cu -3.51 2.50 12.64; Cu 3.63 2.50 12.64; Al 0.06 -2.93 13.11; Al -4.74 0.31 12.98; Al -4.75 4.70 12.35; Al 4.86 -2.93 13.11"}, "notes_on_the_results": {"doubts": ["A form that counts at the boundary moves three or more of the host's atoms by over 0.6 Å in this narrow cell, so its energy may depend on the coverage. "]}, "run_times": ["relaxations with the learned potential PET-MAD, which propose the guest's sites, 3 runs (96 to 168 atoms): 86 to 288 s each on 16 vCPUs (AMD EPYC, Intel Xeon).", "r²SCAN relaxation, 13 runs (96 to 168 atoms): 84 to 1,583 s each on 8 vCPUs (AMD EPYC, AMD EPYC 9755, Intel Xeon).", "r²SCAN single point, with a search for lower electronic states, in the DFT code (96 atoms): 375 s on 8 vCPUs (AMD EPYC).", "r²SCAN single point, with a search for lower electronic states, in the DFT code (96 atoms): 22 s on one H200.", "PBEsol stresses of the perfect crystal, for its lattice, in the DFT code (6 atoms): 51 s on 16 vCPUs (AMD EPYC).", "PBEsol single point, with a search for lower electronic states, in the DFT code, 2 runs (96 atoms): 158 to 248 s each on 8 vCPUs (AMD EPYC).", "RPBE stresses of the perfect crystal, for its lattice, in the DFT code (6 atoms): 49 s on 16 vCPUs (AMD EPYC).", "RPBE single point, with a search for lower electronic states, in the DFT code, 2 runs (96 atoms): 138 to 178 s each on 8 vCPUs (AMD EPYC).", "r²SCAN single point, with a search for lower electronic states, in the DFT code, 2 runs (168 atoms): 719 to 861 s each on 16 vCPUs (AMD EPYC, Intel Xeon).", "r²SCAN single point, with a search for lower electronic states, in the DFT code, 4 runs (168 atoms): 30 to 44 s each on one H100.", "PBEsol single point, with a search for lower electronic states, in the DFT code, 3 runs (168 atoms): 24 to 29 s each on one H100.", "PBEsol single point, with a search for lower electronic states, in the DFT code, 2 runs (168 atoms): 178 to 584 s each on 16 vCPUs (AMD EPYC, AMD EPYC 9R45).", "RPBE single point, with a search for lower electronic states, in the DFT code, 3 runs (168 atoms): 20 to 26 s each on one H100.", "RPBE single point, with a search for lower electronic states, in the DFT code, 2 runs (168 atoms): 336 to 449 s each on 16 vCPUs (AMD EPYC, Intel Xeon 6975P-C).", "r²SCAN relaxation, 5 runs (168 atoms): 19 to 88 s each on one H100."]}